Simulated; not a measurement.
{"material": "amorphous Ge₃₉As₂₂Te₃₉", "nominal_atomic_percent": {"As": 22.0, "Ge": 39.0, "Te": 39.0}, "how_its_cells_were_made": "A learned potential (a NEP) cooled 6 melts of about 100 atoms (starting temperature 1200 K) at 0.7 K/ps, under 0.3 GPa, and another, PET-MAD, annealed them. VASP, in r²SCAN+rVV10 without spin, then relaxed each glass's atoms and volume at 0 K. The melts were cooled under a load, which was chosen to bring six trial glasses near their measured densities. So fast a quench leaves more disorder than a real glass has, and the composition may really crystallise or unmix.", "cell": "Number 6 of 6. One cell's values scatter about the glass's.", "atoms_in_the_cell": {"As": 22, "Ge": 39, "Te": 39}, "structure": {"method": "A learned potential's quench, last relaxed in r²SCAN+rVV10 by our DFT code.", "cubic_cell_side_angstrom": 14.43, "positions_angstrom": {"As": [[13.02, 10.36, 10.25], [8.71, 4.82, 10.72], [11.46, 13.87, 9.19], [11.49, 11.32, 6.76], [8.34, 5.18, 13.18], [4.71, 12.02, 7.32], [2.71, 12.61, 8.74], [5.57, 4.11, 8.3], [14.22, 0.78, 1.98], [10.01, 11.93, 8.62], [5.54, 14.32, 7.72], [7.08, 13.26, 10.38], [5.82, 5.07, 13.63], [5.0, 14.16, 11.35], [14.15, 2.83, 3.24], [0.75, 10.83, 12.83], [9.86, 2.84, 7.22], [3.7, 0.41, 9.32], [8.48, 5.8, 6.1], [8.88, 1.39, 8.96], [10.52, 10.17, 10.27], [14.12, 8.81, 13.81]], "Ge": [[10.46, 7.28, 5.53], [13.52, 11.99, 14.18], [0.91, 9.03, 3.03], [11.16, 5.45, 3.83], [6.26, 8.65, 12.21], [12.25, 1.88, 7.19], [8.72, 9.51, 1.38], [2.08, 2.36, 13.52], [13.37, 14.11, 12.88], [11.26, 13.93, 11.65], [7.17, 3.02, 9.82], [8.48, 2.34, 3.14], [2.24, 12.11, 1.99], [14.25, 4.5, 1.46], [5.72, 8.96, 4.87], [13.8, 8.19, 11.42], [2.75, 10.68, 14.36], [0.91, 5.29, 11.99], [4.54, 1.16, 5.87], [3.19, 5.44, 6.81], [10.05, 2.72, 10.69], [1.14, 6.96, 7.58], [8.27, 12.53, 3.47], [5.18, 10.72, 13.4], [5.57, 5.5, 3.2], [9.93, 9.75, 5.57], [13.52, 4.97, 10.28], [5.77, 11.35, 9.5], [13.69, 12.78, 9.34], [10.2, 11.76, 12.1], [7.03, 6.27, 8.21], [7.23, 6.95, 4.41], [12.8, 9.61, 7.91], [2.24, 2.83, 3.53], [11.39, 0.74, 1.91], [14.25, 1.58, 14.1], [13.41, 5.82, 7.97], [2.61, 0.24, 2.35], [9.29, 1.38, 5.33]], "Te": [[4.82, 7.59, 7.21], [6.13, 3.12, 2.18], [6.53, 10.89, 2.42], [0.61, 9.35, 6.62], [2.41, 3.27, 11.12], [11.3, 10.55, 14.1], [7.25, 9.24, 9.81], [9.0, 6.92, 2.46], [6.18, 3.22, 5.94], [4.82, 14.08, 3.8], [4.89, 6.47, 11.64], [1.67, 7.49, 10.22], [7.71, 12.21, 12.73], [13.15, 6.66, 2.38], [9.84, 1.29, 12.85], [11.57, 0.3, 4.55], [10.36, 10.91, 3.22], [7.98, 13.6, 5.89], [10.47, 3.3, 1.73], [3.71, 0.54, 14.4], [2.97, 10.53, 3.92], [8.52, 0.05, 1.7], [5.42, 6.99, 0.98], [3.78, 10.95, 11.11], [7.54, 10.23, 6.44], [14.09, 11.58, 2.32], [11.78, 6.5, 11.53], [2.02, 8.17, 0.52], [13.18, 4.21, 5.99], [2.97, 5.62, 4.04], [2.08, 1.98, 6.1], [8.63, 7.75, 13.04], [2.33, 4.53, 0.59], [6.06, 2.08, 11.97], [11.3, 7.44, 8.08], [12.64, 2.52, 10.01], [0.83, 13.79, 11.17], [12.9, 3.76, 13.77], [0.64, 13.3, 7.19]]}}, "density": {"method": "The volume that VASP's r²SCAN+rVV10 gave after the learned potential's quench.", "known_error": "It was about 4% under the measured density in 32 chalcogenide glasses and films.", "g_per_cm3": 5.23}, "thermal_conductivity": {"method": "Calculated by the harmonic theory of Allen and Feldman, in r²SCAN+rVV10 without spin, by our plane-wave PAW DFT code. That relaxed the cell's atoms again at its volume, to 0.003 eV/Å, and found its force constants by perturbation theory, at 300 eV and Γ. They were interpolated to 4×4×4 wavevectors. The long-ranged forces of the Born charges are left out in this cell, where the filled and empty levels at that k-point, which may be a defect's, lie within 0.5 eV, and the levels there are smeared by 0.05 eV. A mode's diffusivity sums its couplings to the others by the heat flux, and we gave that sum's delta function a Gaussian's standard deviation of 0.37 meV, which is four spacings of the lower half of the modes. The modes have Bose–Einstein statistics, and the structure is frozen at every temperature. Anharmonicity, the long free paths of sound waves, any electrons' heat and a film's interfaces are left out.", "known_error": "It usually reads low, and it failed its check on changes. For about 35 chalcogenide glasses and films at room temperature, it gave a median of about 0.75 of the measured value, and 0.6 to 1.15 for eight in ten. Most bulk selenides read about 0.7, as did Ge₂Sb₂Te₅, the best-measured film, while one laboratory's films and two Te-rich glasses mostly read high. It followed the changes among bulk Ge–Ga–Se glasses, but among like tellurides it did worse than assuming none. Other temperatures are unchecked, and many such glasses soften or crystallise below 600 K.", "at_300_k_w_per_m_k": 0.152, "along_x_y_and_z_at_300_k_w_per_m_k": [0.15, 0.164, 0.141], "by_temperature_w_per_m_k": {"100 K": 0.139, "150 K": 0.146, "200 K": 0.149, "250 K": 0.151, "300 K": 0.152, "400 K": 0.152, "500 K": 0.153, "600 K": 0.153}, "notes_on_the_results": {"cautions": ["It had an imaginary mode of 5.9 cm⁻¹ at Γ, and was pushed along that and relaxed again."]}}, "run_times": ["r²SCAN+rVV10 relaxation, perturbation theory and Allen–Feldman sums in our DFT code (100 atoms): 1,921 s on 16 vCPUs (AMD EPYC)."]}